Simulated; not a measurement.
{"formula": "SrAu2Si2", "space_group": "I4/mmm", "property": "Bader charges", "method": {"name": "r²SCAN, with Bader's analysis of the density", "program": "our DFT code", "known_error": "In our tests on over 100 crystals, our DFT code's and VASP's mean charges of an element differed by 0.01 e in the median, and by about 0.3 e at most, in perchlorates, where our DFT code's match a calculation with all the electrons."}, "notes": ["A Bader charge is not an oxidation state: in a salt it's usually smaller, and in an alloy it also counts how the atoms share the space.", "Our own script averages the atoms' charges, and gives any maximum of the density on a bond between two like atoms of a non-metal or metalloid to those atoms.", "Electrons between the atoms, as in an electride, count as an atom's unless the density has a maximum there.", "The values leave out spin–orbit coupling.", "The remaining notes are on the crystal's structure and ground state.", "A crystal with this formula and space group has been made, but this one began from another, predicted structure, and needn't have the same arrangement of atoms."], "values": {"mean_charges_e": {"Sr": 1.44, "Au": -1.23, "Si": 0.51}, "mean_basin_volumes_Å3": {"Sr": 18.6, "Au": 26.3, "Si": 16.0}}, "structure": {"cell": {"a": 4.437, "c": 10.481}, "sites": [["Sr", "2a", 0, 0, 0], ["Au", "4e", 0, 0, 0.3631], ["Si", "4d", 0, 0.5, 0.25]], "relaxed_in": "r²SCAN", "starting_structure": "a calculated one from the Alexandria database"}, "ground_state": {"method": "r²SCAN", "program": "our DFT code", "energy_above_hull_meV_per_atom": 108, "magnetic_order": "none"}, "notes_on_the_results": {"notes": ["The remaining notes are on the crystal's structure and ground state.", "Another structure of this formula, a measured one (COD 7209413) in space group I4/mmm too but with its atoms arranged differently, lies 100 meV per atom below the crystal."]}, "run_times": {"this_property": ["Our DFT code, r²SCAN single point with Bader charges (5 atoms, 864 k-points): 11 s on 4 vCPUs (AMD EPYC)."]}}